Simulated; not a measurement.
{"formula": "BaGa2Se4", "space_group": "Cccm", "property": "band gap", "method": {"name": "HSE06, without phonons or spin–orbit coupling, but for the values that name the coupling", "program": "dft", "known_error": "In our tests on 150 semiconductors to which it gave 1 to 4 eV, HSE06 missed the measured gap by 0.3 eV on average, and was up to about 1 eV too narrow in ionic ones."}, "notes": ["The change that spin–orbit coupling makes to the gap is from HSE06 made self-consistent with it.", "In our tests on 16 gaps under 4 eV, HSE06 with the coupling was 0.2 eV narrower than measured on average, and it can be 1 eV narrower in an ionic crystal.", "Coordinates of k are in the reciprocal axes of the conventional cell."], "values": {"band_gap_eV": 2.81, "gap_type": "indirect", "valence_top_at": "Γ", "conduction_bottom_at": "zone-boundary point k = (0, 1, 0)", "least_direct_gap_eV": 2.92, "least_direct_gap_at": "zone-boundary point k = (0, 1, 0)", "band_gap_with_spin_orbit_eV": 2.66, "least_direct_gap_with_spin_orbit_eV": 2.9}, "structure": {"cell": {"a": 6.269, "b": 11.282, "c": 11.337}, "sites": [["Ba", "4a", 0, 0, 0.25], ["Ga", "8l", 0.0007, 0.2576, 0], ["Se", "8k", 0.25, 0.25, 0.1629], ["Se", "8l", 0.2401, 0.9132, 0]], "relaxed_in": "r²SCAN+rVV10", "starting_structure": "a calculated one from the Materials Project"}, "ground_state": {"method": "r²SCAN+rVV10", "program": "dft", "energy_above_hull_meV_per_atom": 0, "band_gap_eV": 2.2, "magnetic_order": "none"}, "run_times": {"this_property": ["HSE06 single point with band energies, 2 runs (14 atoms, bands at 2 k-points): 49 s (16 k-points) and 1.9 min (24 k-points) on 16 vCPUs.", "r²SCAN+SOC single point with band energies (14 atoms, 16 k-points, with a search for the band edges): 18 s on one H100 GPU.", "HSE06+SOC single point (14 atoms, 16 k-points): 8.0 min on 16 vCPUs (AMD EPYC).", "r²SCAN single point, 2 runs (14 atoms): 8 s (24 k-points) and 14 s (108 k-points) on 4 vCPUs (AMD EPYC).", "r²SCAN single point with band energies (14 atoms, 24 k-points, bands at 50 k-points): 15 s on 16 vCPUs (Intel Xeon).", "r²SCAN single point with band energies, 2 runs (14 atoms, 24 k-points): 11 s (bands at 14 k-points) and 13 s (bands at 6 k-points) on 4 vCPUs (AMD EPYC).", "Together these used 3.0 vCPU-hours and 18 s of an H100."]}}